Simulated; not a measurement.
{"material": "amorphous Ta₀.₈La₀.₂O₂.₃ on GaN", "family": "amorphous insulators on GaN and silicon carbide", "design": {"channel": "GaN", "host": "Ta", "guest": "La", "share": 0.2, "nitrogen": 0}, "what": "one periodic stack of amorphous Ta₀.₈La₀.₂O₂.₃ and GaN(0001), with two interfaces", "formula": "Ga120La6Ta24H18N120O78", "method": "Quenched from the melt with the learned potential PET-MAD, and partly relaxed in r²SCAN with the channel's inner planes held. The barriers use this stack's line-up, HSE06 edges for the channel, and dielectric-dependent PBE0 edges for the vibrating glass. The channel is two mirrored halves, whose backs are capped with hydrogen and face each other across a gap.", "check_against_measurements": {"summary": "Barriers for holes were compared with 18 photoemission values from three groups, mostly of simple oxides on GaN. A change of insulator within one group's values was 0.63 eV off, against 1.03 eV for predicting no change, but among the metal oxides alone it was hardly better than predicting no change. Barriers for electrons failed the same check (1.6 eV off, no better than no change), and oxynitrides, the interface's own dipole and the other properties are unchecked.", "properties": {"barrier for holes": {"bar": "missed, with an error in a change of 0.63 eV, where 0.5 was allowed and predicting no change gives 1.03", "least_change_taken_as_resolved": "0.65 eV"}}, "failed": {"barrier for electrons": "an error in a change of 1.63 eV, against a bar of 0.50 and 1.60 for predicting no change"}}, "known_limit": "Against 12 measured cases on GaN and SiC, ten of this method's conduction edges were within about 0.8 eV, as often high as low. MgO's was about 3 eV too low, and that of an oxide of Al and Ti 1.5 eV too high. So a change in the barrier for electrons between insulators was no better than predicting none.", "caveats": ["By our own rule, a cell is partly crystallised if its cations' strongest Bragg peak is over half a perfect crystal's. Glassy ones have 0.15 to 0.4 of it, and some lie between.", "The hybrid's gaps of these glasses can miss those of real films by about 2 eV either way. Silica's is 9.9 eV against a measured 8.9 (Afanas'ev and Stesmans, 2000), and MgO's barriers on GaN are 2.3 eV for holes and 0.1 for electrons, against a measured 1.2 and 2.8 (Supardan and colleagues, 2019)."], "against_photoemission": "This very pair wasn't compared. In the check's Ta₂O₅ on GaN, the insulator's conduction edge over the channel's valence edge is 0.78 eV above one group's measured value, and the barrier for holes is 0.44 eV above one group's measured value. This design may miss by another amount.", "quench_ps": 13.8, "partly_crystallised": false, "strongest_bragg_peak_of_the_cations": 0.318, "barriers_ev": {"electrons": 1.52, "holes": 1.015}, "r2scan_gap_at_one_k_point_ev": 2.353, "largest_force_left_ev_angstrom": 0.086, "structure_from_learned_potential": {"lattice_angstrom": [[9.567, 5.524, 0.0], [-9.567, 5.524, 0.0], [0.0, 0.0, 45.664]], "sites_fractional": [["Ga", 0.0018, 0.5063, 0.613], ["Ga", 0.1679, 0.8332, 0.613], ["Ga", 0.0047, 0.002, 0.6141], ["Ga", 0.1633, 0.3339, 0.6154], ["Ga", 0.3346, 0.6708, 0.6155], ["Ga", 0.3329, 0.1698, 0.6132], ["Ga", 0.5038, 0.5025, 0.6154], ["Ga", 0.67, 0.8379, 0.6166], ["Ga", 0.5013, 0.0026, 0.6135], ["Ga", 0.6657, 0.3347, 0.6133], ["Ga", 0.8341, 0.6685, 0.6129], ["Ga", 0.8334, 0.1728, 0.6137], ["N", 0.1699, 0.669, 0.5993], ["N", 0.3334, 0.0024, 0.6007], ["N", 0.1672, 0.1714, 0.6003], ["N", 0.3337, 0.5013, 0.6028], ["N", 0.5027, 0.8351, 0.6012], ["N", 0.4998, 0.3356, 0.5996], ["N", 0.6672, 0.6709, 0.601], ["N", 0.8368, 0.005, 0.6018], ["N", 0.667, 0.1689, 0.5992], ["N", 0.8326, 0.5008, 0.6], ["N", 0.002, 0.835, 0.5992], ["N", 0.001, 0.3376, 0.6], ["Ga", 0.1674, 0.6669, 0.5571], ["Ga", 0.3334, 0.0004, 0.5575], ["Ga", 0.1665, 0.1675, 0.5575], ["Ga", 0.3334, 0.5001, 0.5586], ["Ga", 0.5006, 0.8332, 0.5581], ["Ga", 0.5001, 0.3339, 0.5573], ["Ga", 0.6664, 0.6675, 0.558], ["Ga", 0.8335, 0.0004, 0.5582], ["Ga", 0.6669, 0.1671, 0.5571], ["Ga", 0.8332, 0.4999, 0.5573], ["Ga", 0.0005, 0.8337, 0.5571], ["Ga", 0.0003, 0.3337, 0.5575], ["N", 0.0, 0.5, 0.5435], ["N", 0.1667, 0.8333, 0.5435], ["N", 0.0, 0.0, 0.5435], ["N", 0.1667, 0.3333, 0.5435], ["N", 0.3333, 0.6667, 0.5435], ["N", 0.3333, 0.1667, 0.5435], ["N", 0.5, 0.5, 0.5435], ["N", 0.6667, 0.8333, 0.5435], ["N", 0.5, 0.0, 0.5435], ["N", 0.6667, 0.3333, 0.5435], ["N", 0.8333, 0.6667, 0.5435], ["N", 0.8333, 0.1667, 0.5435], ["Ga", 0.0, 0.5, 0.5007], ["Ga", 0.1667, 0.8333, 0.5007], ["Ga", 0.0, 0.0, 0.5007], ["Ga", 0.1667, 0.3333, 0.5007], ["Ga", 0.3333, 0.6667, 0.5007], ["Ga", 0.3333, 0.1667, 0.5007], ["Ga", 0.5, 0.5, 0.5007], ["Ga", 0.6667, 0.8333, 0.5007], ["Ga", 0.5, 0.0, 0.5007], ["Ga", 0.6667, 0.3333, 0.5007], ["Ga", 0.8333, 0.6667, 0.5007], ["Ga", 0.8333, 0.1667, 0.5007], ["N", 0.1667, 0.6667, 0.4867], ["N", 0.3333, 1.0, 0.4867], ["N", 0.1667, 0.1667, 0.4867], ["N", 0.3333, 0.5, 0.4867], ["N", 0.5, 0.8333, 0.4867], ["N", 0.5, 0.3333, 0.4867], ["N", 0.6667, 0.6667, 0.4867], ["N", 0.8333, 1.0, 0.4867], ["N", 0.6667, 0.1667, 0.4867], ["N", 0.8333, 0.5, 0.4867], ["N", 0.0, 0.8333, 0.4867], ["N", 1.0, 0.3333, 0.4867], ["Ga", 0.1667, 0.6667, 0.4438], ["Ga", 0.3333, 1.0, 0.4438], ["Ga", 0.1667, 0.1667, 0.4438], ["Ga", 0.3333, 0.5, 0.4438], ["Ga", 0.5, 0.8333, 0.4438], ["Ga", 0.5, 0.3333, 0.4438], ["Ga", 0.6667, 0.6667, 0.4438], ["Ga", 0.8333, 1.0, 0.4438], ["Ga", 0.6667, 0.1667, 0.4438], ["Ga", 0.8333, 0.5, 0.4438], ["Ga", 0.0, 0.8333, 0.4438], ["Ga", 1.0, 0.3333, 0.4438], ["N", 0.0, 0.5, 0.4298], ["N", 0.1667, 0.8333, 0.4298], ["N", 0.0, 0.0, 0.4298], ["N", 0.1667, 0.3333, 0.4298], ["N", 0.3333, 0.6667, 0.4298], ["N", 0.3333, 0.1667, 0.4298], ["N", 0.5, 0.5, 0.4298], ["N", 0.6667, 0.8333, 0.4298], ["N", 0.5, 0.0, 0.4298], ["N", 0.6667, 0.3333, 0.4298], ["N", 0.8333, 0.6667, 0.4298], ["N", 0.8333, 0.1667, 0.4298], ["Ga", 0.0, 0.5, 0.3869], ["Ga", 0.1667, 0.8333, 0.3869], ["Ga", 0.0, 0.0, 0.3869], ["Ga", 0.1667, 0.3333, 0.3869], ["Ga", 0.3333, 0.6667, 0.3869], ["Ga", 0.3333, 0.1667, 0.3869], ["Ga", 0.5, 0.5, 0.3869], ["Ga", 0.6667, 0.8333, 0.3869], ["Ga", 0.5, 0.0, 0.3869], ["Ga", 0.6667, 0.3333, 0.3869], ["Ga", 0.8333, 0.6667, 0.3869], ["Ga", 0.8333, 0.1667, 0.3869], ["N", 0.1667, 0.6667, 0.3729], ["N", 0.3333, 1.0, 0.3729], ["N", 0.1667, 0.1667, 0.3729], ["N", 0.3333, 0.5, 0.3729], ["N", 0.5, 0.8333, 0.3729], ["N", 0.5, 0.3333, 0.3729], ["N", 0.6667, 0.6667, 0.3729], ["N", 0.8333, 1.0, 0.3729], ["N", 0.6667, 0.1667, 0.3729], ["N", 0.8333, 0.5, 0.3729], ["N", 0.0, 0.8333, 0.3729], ["N", 1.0, 0.3333, 0.3729], ["H", 0.3333, 1.0, 0.3506], ["H", 0.1667, 0.1667, 0.3506], ["H", 0.3333, 0.5, 0.3506], ["H", 0.5, 0.8333, 0.3506], ["H", 0.6667, 0.6667, 0.3506], ["H", 0.6667, 0.1667, 0.3506], ["H", 0.8333, 0.5, 0.3506], ["H", 0.0, 0.8333, 0.3506], ["H", 1.0, 0.3333, 0.3506], ["Ga", 0.0, 0.5045, 0.0028], ["Ga", 0.1747, 0.8437, 0.9993], ["Ga", 0.9959, 0.9906, 0.0001], ["Ga", 0.166, 0.3345, 0.0009], ["Ga", 0.3304, 0.6652, 0.9964], ["Ga", 0.3321, 0.1729, 0.9996], ["Ga", 0.4988, 0.5067, 0.0008], ["Ga", 0.6681, 0.8371, 0.9999], ["Ga", 0.5004, 0.0038, 0.9984], ["Ga", 0.6638, 0.3332, 0.0005], ["Ga", 0.8274, 0.6619, 0.0024], ["Ga", 0.8357, 0.1689, 0.0016], ["N", 0.171, 0.6745, 0.0135], ["N", 0.3376, 0.009, 0.014], ["N", 0.1612, 0.1633, 0.0132], ["N", 0.3312, 0.5023, 0.0142], ["N", 0.497, 0.8343, 0.012], ["N", 0.4977, 0.3373, 0.0141], ["N", 0.6659, 0.6715, 0.0151], ["N", 0.835, 0.0013, 0.0148], ["N", 0.667, 0.1674, 0.0134], ["N", 0.8299, 0.4963, 0.0156], ["N", 0.0006, 0.828, 0.0141], ["N", 0.0009, 0.3361, 0.0147], ["Ga", 0.1687, 0.6688, 0.0564], ["Ga", 0.3343, 0.0013, 0.0566], ["Ga", 0.166, 0.166, 0.0565], ["Ga", 0.3333, 0.5011, 0.0567], ["Ga", 0.4989, 0.833, 0.0556], ["Ga", 0.4994, 0.3338, 0.0568], ["Ga", 0.6664, 0.6676, 0.0573], ["Ga", 0.8335, 0.9997, 0.0571], ["Ga", 0.6662, 0.1664, 0.0566], ["Ga", 0.8326, 0.4991, 0.0577], ["Ga", 0.0008, 0.8327, 0.0569], ["Ga", 0.0003, 0.3335, 0.0573], ["N", 0.0, 0.5, 0.0709], ["N", 0.1667, 0.8333, 0.0709], ["N", 0.0, 0.0, 0.0709], ["N", 0.1667, 0.3333, 0.0709], ["N", 0.3333, 0.6667, 0.0709], ["N", 0.3333, 0.1667, 0.0709], ["N", 0.5, 0.5, 0.0709], ["N", 0.6667, 0.8333, 0.0709], ["N", 0.5, 0.0, 0.0709], ["N", 0.6667, 0.3333, 0.0709], ["N", 0.8333, 0.6667, 0.0709], ["N", 0.8333, 0.1667, 0.0709], ["Ga", 0.0, 0.5, 0.1137], ["Ga", 0.1667, 0.8333, 0.1137], ["Ga", 0.0, 0.0, 0.1137], ["Ga", 0.1667, 0.3333, 0.1137], ["Ga", 0.3333, 0.6667, 0.1137], ["Ga", 0.3333, 0.1667, 0.1137], ["Ga", 0.5, 0.5, 0.1137], ["Ga", 0.6667, 0.8333, 0.1137], ["Ga", 0.5, 0.0, 0.1137], ["Ga", 0.6667, 0.3333, 0.1137], ["Ga", 0.8333, 0.6667, 0.1137], ["Ga", 0.8333, 0.1667, 0.1137], ["N", 0.1667, 0.6667, 0.1278], ["N", 0.3333, 1.0, 0.1278], ["N", 0.1667, 0.1667, 0.1278], ["N", 0.3333, 0.5, 0.1278], ["N", 0.5, 0.8333, 0.1278], ["N", 0.5, 0.3333, 0.1278], ["N", 0.6667, 0.6667, 0.1278], ["N", 0.8333, 1.0, 0.1278], ["N", 0.6667, 0.1667, 0.1278], ["N", 0.8333, 0.5, 0.1278], ["N", 0.0, 0.8333, 0.1278], ["N", 1.0, 0.3333, 0.1278], ["Ga", 0.1667, 0.6667, 0.1706], ["Ga", 0.3333, 1.0, 0.1706], ["Ga", 0.1667, 0.1667, 0.1706], ["Ga", 0.3333, 0.5, 0.1706], ["Ga", 0.5, 0.8333, 0.1706], ["Ga", 0.5, 0.3333, 0.1706], ["Ga", 0.6667, 0.6667, 0.1706], ["Ga", 0.8333, 1.0, 0.1706], ["Ga", 0.6667, 0.1667, 0.1706], ["Ga", 0.8333, 0.5, 0.1706], ["Ga", 0.0, 0.8333, 0.1706], ["Ga", 1.0, 0.3333, 0.1706], ["N", 0.0, 0.5, 0.1846], ["N", 0.1667, 0.8333, 0.1846], ["N", 0.0, 0.0, 0.1846], ["N", 0.1667, 0.3333, 0.1846], ["N", 0.3333, 0.6667, 0.1846], ["N", 0.3333, 0.1667, 0.1846], ["N", 0.5, 0.5, 0.1846], ["N", 0.6667, 0.8333, 0.1846], ["N", 0.5, 0.0, 0.1846], ["N", 0.6667, 0.3333, 0.1846], ["N", 0.8333, 0.6667, 0.1846], ["N", 0.8333, 0.1667, 0.1846], ["Ga", 0.0, 0.5, 0.2275], ["Ga", 0.1667, 0.8333, 0.2275], ["Ga", 0.0, 0.0, 0.2275], ["Ga", 0.1667, 0.3333, 0.2275], ["Ga", 0.3333, 0.6667, 0.2275], ["Ga", 0.3333, 0.1667, 0.2275], ["Ga", 0.5, 0.5, 0.2275], ["Ga", 0.6667, 0.8333, 0.2275], ["Ga", 0.5, 0.0, 0.2275], ["Ga", 0.6667, 0.3333, 0.2275], ["Ga", 0.8333, 0.6667, 0.2275], ["Ga", 0.8333, 0.1667, 0.2275], ["N", 0.1667, 0.6667, 0.2415], ["N", 0.3333, 1.0, 0.2415], ["N", 0.1667, 0.1667, 0.2415], ["N", 0.3333, 0.5, 0.2415], ["N", 0.5, 0.8333, 0.2415], ["N", 0.5, 0.3333, 0.2415], ["N", 0.6667, 0.6667, 0.2415], ["N", 0.8333, 1.0, 0.2415], ["N", 0.6667, 0.1667, 0.2415], ["N", 0.8333, 0.5, 0.2415], ["N", 0.0, 0.8333, 0.2415], ["N", 1.0, 0.3333, 0.2415], ["H", 0.3333, 1.0, 0.2639], ["H", 0.1667, 0.1667, 0.2639], ["H", 0.3333, 0.5, 0.2639], ["H", 0.5, 0.8333, 0.2639], ["H", 0.6667, 0.6667, 0.2639], ["H", 0.6667, 0.1667, 0.2639], ["H", 0.8333, 0.5, 0.2639], ["H", 0.0, 0.8333, 0.2639], ["H", 1.0, 0.3333, 0.2639], ["O", 0.5328, 0.2096, 0.7013], ["O", 0.3178, 0.6423, 0.9562], ["O", 0.1924, 0.8401, 0.8413], ["Ta", 0.6465, 0.1668, 0.6785], ["O", 0.8192, 0.7195, 0.8525], ["O", 0.6884, 0.8557, 0.6566], ["O", 0.3008, 0.2822, 0.8548], ["O", 0.1774, 0.3481, 0.9603], ["O", 0.1764, 0.558, 0.8093], ["O", 0.6679, 0.0295, 0.7021], ["O", 0.3465, 0.9927, 0.7605], ["Ta", 0.2022, 0.6974, 0.6828], ["O", 0.8626, 0.684, 0.6526], ["O", 0.855, 0.4607, 0.7565], ["Ta", 0.1864, 0.8938, 0.7358], ["O", 0.5419, 0.0136, 0.7989], ["La", 0.1389, 0.1621, 0.6962], ["Ta", 0.6834, 0.5904, 0.8775], ["O", 0.1311, 0.5196, 0.7009], ["O", 0.7452, 0.1493, 0.7572], ["O", 0.1595, 0.8115, 0.6538], ["O", 0.5229, 0.4883, 0.6551], ["Ta", 0.2107, 0.7497, 0.8767], ["O", 0.0521, 0.1424, 0.9224], ["Ta", 0.4237, 0.109, 0.8006], ["Ta", 0.4764, 0.3263, 0.6767], ["O", 0.2713, 0.1344, 0.9044], ["O", 0.5346, 0.6198, 0.8712], ["O", 0.0601, 0.0273, 0.8477], ["Ta", 0.1196, 0.4837, 0.9348], ["O", 0.8403, 0.3631, 0.8603], ["O", 0.4651, 0.3827, 0.9123], ["Ta", 0.2427, 0.2729, 0.9275], ["O", 0.9744, 0.8189, 0.8036], ["O", 0.312, 0.8217, 0.7134], ["Ta", 0.4321, 0.2404, 0.8744], ["O", 0.0683, 0.3933, 0.7572], ["O", 0.823, 0.333, 0.7022], ["Ta", 0.8805, 0.3106, 0.7416], ["O", 0.0752, 0.3113, 0.8386], ["La", 0.9889, 0.7315, 0.933], ["O", 0.7479, 0.925, 0.797], ["Ta", 0.7323, 0.0822, 0.8093], ["O", 0.7562, 0.4963, 0.9071], ["O", 0.114, 0.5624, 0.861], ["O", 0.6997, 0.6789, 0.9153], ["Ta", 0.998, 0.8223, 0.6753], ["O", 0.5483, 0.2735, 0.7892], ["O", 0.1156, 0.3111, 0.6564], ["O", 0.5923, 0.4044, 0.861], ["O", 0.5137, 0.1654, 0.9051], ["O", 0.3233, 0.6899, 0.6555], ["La", 0.5174, 0.7305, 0.9224], ["O", 0.5138, 0.53, 0.9606], ["O", 0.048, 0.7248, 0.7044], ["Ta", 0.0192, 0.8446, 0.8444], ["O", 0.5647, 0.7514, 0.7145], ["O", 0.2798, 0.3808, 0.799], ["O", 0.0407, 0.9929, 0.6533], ["O", 0.8088, 0.7109, 0.7636], ["Ta", 0.6346, 0.4773, 0.9396], ["La", 0.5125, 0.8926, 0.7485], ["Ta", 0.357, 0.0422, 0.9338], ["O", 0.3739, 0.739, 0.8778], ["O", 0.6351, 0.3325, 0.9604], ["O", 0.9709, 0.3478, 0.915], ["O", 0.8808, 0.8607, 0.6985], ["O", 0.0082, 0.1015, 0.7924], ["O", 0.022, 0.5188, 0.6535], ["O", 0.7481, 0.9836, 0.9081], ["Ta", 0.9168, 0.6316, 0.7775], ["O", 0.5235, 0.0308, 0.6531], ["La", 0.3032, 0.5086, 0.8559], ["O", 0.7968, 0.6156, 0.9633], ["La", 0.745, 0.2014, 0.8958], ["O", 0.807, 0.9495, 0.7403], ["O", 0.3624, 0.3305, 0.7055], ["Ta", 0.8897, 0.9148, 0.7715], ["O", 0.2536, 0.4366, 0.9085], ["O", 0.8487, 0.1587, 0.9611], ["O", 0.2968, 0.9046, 0.9055], ["O", 0.0314, 0.7744, 0.8838], ["Ta", 0.9731, 0.4254, 0.8328], ["Ta", 0.9954, 0.3609, 0.6775], ["O", 0.0667, 0.9596, 0.7506], ["O", 0.2579, 0.1225, 0.8034], ["Ta", 0.8608, 0.0207, 0.9407], ["O", 0.3177, 0.1839, 0.958], ["O", 0.0127, 0.5155, 0.963], ["O", 0.9255, 0.5576, 0.8143], ["O", 0.1966, 0.8932, 0.9591], ["O", 0.6837, 0.8663, 0.9599], ["O", 0.9821, 0.2422, 0.7111], ["O", 0.3781, 0.6627, 0.7637], ["O", 0.1349, 0.6396, 0.9141], ["O", 0.7231, 0.0779, 0.8483], ["O", 0.8663, 0.2773, 0.8045], ["Ta", 0.1487, 0.1939, 0.8208], ["Ta", 0.7169, 0.8837, 0.6971], ["O", 0.6442, 0.3193, 0.6536], ["O", 0.3328, 0.1944, 0.6539], ["O", 0.8288, 0.2155, 0.6539], ["O", 0.9544, 0.9343, 0.9607], ["O", 0.4845, 0.0244, 0.958], ["Ta", 0.2343, 0.4997, 0.7782], ["O", 0.4396, 0.1289, 0.8441], ["O", 0.093, 0.7268, 0.7614], ["O", 0.1886, 0.9857, 0.7006]]}, "structure_after_r2scan": {"lattice_angstrom": [[9.567, 5.524, 0.0], [-9.567, 5.524, 0.0], [0.0, 0.0, 45.664]], "sites_fractional": [["Ga", 0.0024, 0.5048, 0.6137], ["Ga", 0.1678, 0.8318, 0.6133], ["Ga", 0.0059, 1.0, 0.6138], ["Ga", 0.1631, 0.3321, 0.6152], ["Ga", 0.3351, 0.6694, 0.6155], ["Ga", 0.3336, 0.1694, 0.6137], ["Ga", 0.505, 0.5021, 0.6154], ["Ga", 0.671, 0.8373, 0.616], ["Ga", 0.5014, 0.0016, 0.6137], ["Ga", 0.6665, 0.3334, 0.6137], ["Ga", 0.8337, 0.6671, 0.613], ["Ga", 0.8333, 0.1711, 0.6136], ["N", 0.1701, 0.6675, 0.5995], ["N", 0.3334, 0.0016, 0.6009], ["N", 0.1683, 0.1705, 0.6001], ["N", 0.3341, 0.5, 0.6027], ["N", 0.5027, 0.8344, 0.6012], ["N", 0.5009, 0.3348, 0.5997], ["N", 0.6679, 0.6702, 0.6008], ["N", 0.8386, 0.0047, 0.6015], ["N", 0.6671, 0.1677, 0.5993], ["N", 0.8335, 0.4999, 0.6003], ["N", 0.002, 0.8326, 0.599], ["N", 0.0009, 0.3366, 0.6], ["Ga", 0.1673, 0.6667, 0.5573], ["Ga", 0.3333, 0.0003, 0.5577], ["Ga", 0.1669, 0.1675, 0.5575], ["Ga", 0.3334, 0.4999, 0.5587], ["Ga", 0.5005, 0.8332, 0.5581], ["Ga", 0.5003, 0.3338, 0.5575], ["Ga", 0.6666, 0.6673, 0.5579], ["Ga", 0.8339, 0.0005, 0.5581], ["Ga", 0.6668, 0.167, 0.5572], ["Ga", 0.8334, 0.4998, 0.5575], ["Ga", 0.0003, 0.8332, 0.5571], ["Ga", 0.0003, 0.3338, 0.5575], ["N", 0.0, 0.5, 0.5435], ["N", 0.1667, 0.8333, 0.5435], ["N", 0.0, 0.0, 0.5435], ["N", 0.1667, 0.3333, 0.5435], ["N", 0.3333, 0.6667, 0.5435], ["N", 0.3333, 0.1667, 0.5435], ["N", 0.5, 0.5, 0.5435], ["N", 0.6667, 0.8333, 0.5435], ["N", 0.5, 0.0, 0.5435], ["N", 0.6667, 0.3333, 0.5435], ["N", 0.8333, 0.6667, 0.5435], ["N", 0.8333, 0.1667, 0.5435], ["Ga", 0.0, 0.5, 0.5007], ["Ga", 0.1667, 0.8333, 0.5007], ["Ga", 0.0, 0.0, 0.5007], ["Ga", 0.1667, 0.3333, 0.5007], ["Ga", 0.3333, 0.6667, 0.5007], ["Ga", 0.3333, 0.1667, 0.5007], ["Ga", 0.5, 0.5, 0.5007], ["Ga", 0.6667, 0.8333, 0.5007], ["Ga", 0.5, 0.0, 0.5007], ["Ga", 0.6667, 0.3333, 0.5007], ["Ga", 0.8333, 0.6667, 0.5007], ["Ga", 0.8333, 0.1667, 0.5007], ["N", 0.1667, 0.6667, 0.4867], ["N", 0.3333, 1.0, 0.4867], ["N", 0.1667, 0.1667, 0.4867], ["N", 0.3333, 0.5, 0.4867], ["N", 0.5, 0.8333, 0.4867], ["N", 0.5, 0.3333, 0.4867], ["N", 0.6667, 0.6667, 0.4867], ["N", 0.8333, 1.0, 0.4867], ["N", 0.6667, 0.1667, 0.4867], ["N", 0.8333, 0.5, 0.4867], ["N", 0.0, 0.8333, 0.4867], ["N", 1.0, 0.3333, 0.4867], ["Ga", 0.1667, 0.6667, 0.4438], ["Ga", 0.3333, 1.0, 0.4438], ["Ga", 0.1667, 0.1667, 0.4438], ["Ga", 0.3333, 0.5, 0.4438], ["Ga", 0.5, 0.8333, 0.4438], ["Ga", 0.5, 0.3333, 0.4438], ["Ga", 0.6667, 0.6667, 0.4438], ["Ga", 0.8333, 1.0, 0.4438], ["Ga", 0.6667, 0.1667, 0.4438], ["Ga", 0.8333, 0.5, 0.4438], ["Ga", 0.0, 0.8333, 0.4438], ["Ga", 1.0, 0.3333, 0.4438], ["N", 0.0, 0.5, 0.4298], ["N", 0.1667, 0.8333, 0.4298], ["N", 0.0, 0.0, 0.4298], ["N", 0.1667, 0.3333, 0.4298], ["N", 0.3333, 0.6667, 0.4298], ["N", 0.3333, 0.1667, 0.4298], ["N", 0.5, 0.5, 0.4298], ["N", 0.6667, 0.8333, 0.4298], ["N", 0.5, 0.0, 0.4298], ["N", 0.6667, 0.3333, 0.4298], ["N", 0.8333, 0.6667, 0.4298], ["N", 0.8333, 0.1667, 0.4298], ["Ga", 0.0, 0.5, 0.3869], ["Ga", 0.1667, 0.8333, 0.3869], ["Ga", 0.0, 0.0, 0.3869], ["Ga", 0.1667, 0.3333, 0.3869], ["Ga", 0.3333, 0.6667, 0.3869], ["Ga", 0.3333, 0.1667, 0.3869], ["Ga", 0.5, 0.5, 0.3869], ["Ga", 0.6667, 0.8333, 0.3869], ["Ga", 0.5, 0.0, 0.3869], ["Ga", 0.6667, 0.3333, 0.3869], ["Ga", 0.8333, 0.6667, 0.3869], ["Ga", 0.8333, 0.1667, 0.3869], ["N", 0.1667, 0.6667, 0.3729], ["N", 0.3333, 1.0, 0.3729], ["N", 0.1667, 0.1667, 0.3729], ["N", 0.3333, 0.5, 0.3729], ["N", 0.5, 0.8333, 0.3729], ["N", 0.5, 0.3333, 0.3729], ["N", 0.6667, 0.6667, 0.3729], ["N", 0.8333, 1.0, 0.3729], ["N", 0.6667, 0.1667, 0.3729], ["N", 0.8333, 0.5, 0.3729], ["N", 0.0, 0.8333, 0.3729], ["N", 1.0, 0.3333, 0.3729], ["H", 0.3333, 1.0, 0.3506], ["H", 0.1667, 0.1667, 0.3506], ["H", 0.3333, 0.5, 0.3506], ["H", 0.5, 0.8333, 0.3506], ["H", 0.6667, 0.6667, 0.3506], ["H", 0.6667, 0.1667, 0.3506], ["H", 0.8333, 0.5, 0.3506], ["H", 0.0, 0.8333, 0.3506], ["H", 1.0, 0.3333, 0.3506], ["Ga", 0.9994, 0.5013, 0.0024], ["Ga", 0.1729, 0.8399, 0.9994], ["Ga", 0.9943, 0.9875, 0.0001], ["Ga", 0.1655, 0.3312, 0.001], ["Ga", 0.3294, 0.6619, 0.9961], ["Ga", 0.3313, 0.1694, 0.9997], ["Ga", 0.498, 0.5031, 0.0004], ["Ga", 0.6668, 0.8343, 0.9996], ["Ga", 0.4992, 0.0007, 0.9985], ["Ga", 0.6631, 0.3303, 0.0009], ["Ga", 0.8266, 0.6592, 0.0017], ["Ga", 0.835, 0.1657, 0.0017], ["N", 0.1701, 0.6712, 0.0133], ["N", 0.3362, 0.0057, 0.014], ["N", 0.1605, 0.1604, 0.0134], ["N", 0.3309, 0.4995, 0.0141], ["N", 0.4961, 0.8315, 0.012], ["N", 0.4968, 0.3345, 0.0142], ["N", 0.6651, 0.6684, 0.0146], ["N", 0.8336, 0.998, 0.015], ["N", 0.6662, 0.1644, 0.0135], ["N", 0.8299, 0.4942, 0.0154], ["N", 0.9994, 0.8251, 0.0141], ["N", 0.0005, 0.3335, 0.0146], ["Ga", 0.1686, 0.6683, 0.0562], ["Ga", 0.334, 0.0009, 0.0566], ["Ga", 0.1658, 0.1657, 0.0565], ["Ga", 0.3334, 0.5009, 0.0566], ["Ga", 0.4988, 0.8327, 0.0556], ["Ga", 0.4992, 0.3336, 0.0568], ["Ga", 0.6663, 0.6673, 0.057], ["Ga", 0.8333, 0.9992, 0.0571], ["Ga", 0.6661, 0.166, 0.0566], ["Ga", 0.8328, 0.4991, 0.0575], ["Ga", 0.0004, 0.8321, 0.0568], ["Ga", 0.0003, 0.3333, 0.0572], ["N", 0.0, 0.5, 0.0709], ["N", 0.1667, 0.8333, 0.0709], ["N", 0.0, 0.0, 0.0709], ["N", 0.1667, 0.3333, 0.0709], ["N", 0.3333, 0.6667, 0.0709], ["N", 0.3333, 0.1667, 0.0709], ["N", 0.5, 0.5, 0.0709], ["N", 0.6667, 0.8333, 0.0709], ["N", 0.5, 0.0, 0.0709], ["N", 0.6667, 0.3333, 0.0709], ["N", 0.8333, 0.6667, 0.0709], ["N", 0.8333, 0.1667, 0.0709], ["Ga", 0.0, 0.5, 0.1137], ["Ga", 0.1667, 0.8333, 0.1137], ["Ga", 0.0, 0.0, 0.1137], ["Ga", 0.1667, 0.3333, 0.1137], ["Ga", 0.3333, 0.6667, 0.1137], ["Ga", 0.3333, 0.1667, 0.1137], ["Ga", 0.5, 0.5, 0.1137], ["Ga", 0.6667, 0.8333, 0.1137], ["Ga", 0.5, 0.0, 0.1137], ["Ga", 0.6667, 0.3333, 0.1137], ["Ga", 0.8333, 0.6667, 0.1137], ["Ga", 0.8333, 0.1667, 0.1137], ["N", 0.1667, 0.6667, 0.1278], ["N", 0.3333, 1.0, 0.1278], ["N", 0.1667, 0.1667, 0.1278], ["N", 0.3333, 0.5, 0.1278], ["N", 0.5, 0.8333, 0.1278], ["N", 0.5, 0.3333, 0.1278], ["N", 0.6667, 0.6667, 0.1278], ["N", 0.8333, 1.0, 0.1278], ["N", 0.6667, 0.1667, 0.1278], ["N", 0.8333, 0.5, 0.1278], ["N", 0.0, 0.8333, 0.1278], ["N", 1.0, 0.3333, 0.1278], ["Ga", 0.1667, 0.6667, 0.1706], ["Ga", 0.3333, 1.0, 0.1706], ["Ga", 0.1667, 0.1667, 0.1706], ["Ga", 0.3333, 0.5, 0.1706], ["Ga", 0.5, 0.8333, 0.1706], ["Ga", 0.5, 0.3333, 0.1706], ["Ga", 0.6667, 0.6667, 0.1706], ["Ga", 0.8333, 1.0, 0.1706], ["Ga", 0.6667, 0.1667, 0.1706], ["Ga", 0.8333, 0.5, 0.1706], ["Ga", 0.0, 0.8333, 0.1706], ["Ga", 1.0, 0.3333, 0.1706], ["N", 0.0, 0.5, 0.1846], ["N", 0.1667, 0.8333, 0.1846], ["N", 0.0, 0.0, 0.1846], ["N", 0.1667, 0.3333, 0.1846], ["N", 0.3333, 0.6667, 0.1846], ["N", 0.3333, 0.1667, 0.1846], ["N", 0.5, 0.5, 0.1846], ["N", 0.6667, 0.8333, 0.1846], ["N", 0.5, 0.0, 0.1846], ["N", 0.6667, 0.3333, 0.1846], ["N", 0.8333, 0.6667, 0.1846], ["N", 0.8333, 0.1667, 0.1846], ["Ga", 0.0, 0.5, 0.2275], ["Ga", 0.1667, 0.8333, 0.2275], ["Ga", 0.0, 0.0, 0.2275], ["Ga", 0.1667, 0.3333, 0.2275], ["Ga", 0.3333, 0.6667, 0.2275], ["Ga", 0.3333, 0.1667, 0.2275], ["Ga", 0.5, 0.5, 0.2275], ["Ga", 0.6667, 0.8333, 0.2275], ["Ga", 0.5, 0.0, 0.2275], ["Ga", 0.6667, 0.3333, 0.2275], ["Ga", 0.8333, 0.6667, 0.2275], ["Ga", 0.8333, 0.1667, 0.2275], ["N", 0.1667, 0.6667, 0.2415], ["N", 0.3333, 1.0, 0.2415], ["N", 0.1667, 0.1667, 0.2415], ["N", 0.3333, 0.5, 0.2415], ["N", 0.5, 0.8333, 0.2415], ["N", 0.5, 0.3333, 0.2415], ["N", 0.6667, 0.6667, 0.2415], ["N", 0.8333, 1.0, 0.2415], ["N", 0.6667, 0.1667, 0.2415], ["N", 0.8333, 0.5, 0.2415], ["N", 0.0, 0.8333, 0.2415], ["N", 1.0, 0.3333, 0.2415], ["H", 0.3333, 1.0, 0.2639], ["H", 0.1667, 0.1667, 0.2639], ["H", 0.3333, 0.5, 0.2639], ["H", 0.5, 0.8333, 0.2639], ["H", 0.6667, 0.6667, 0.2639], ["H", 0.6667, 0.1667, 0.2639], ["H", 0.8333, 0.5, 0.2639], ["H", 0.0, 0.8333, 0.2639], ["H", 1.0, 0.3333, 0.2639], ["O", 0.5354, 0.2098, 0.7015], ["O", 0.3166, 0.6349, 0.9561], ["O", 0.1899, 0.8245, 0.8405], ["Ta", 0.6459, 0.1622, 0.6789], ["O", 0.8132, 0.7001, 0.8512], ["O", 0.6929, 0.8575, 0.6556], ["O", 0.2923, 0.2611, 0.8552], ["O", 0.1748, 0.3386, 0.9603], ["O", 0.172, 0.5366, 0.8068], ["O", 0.6631, 0.0206, 0.702], ["O", 0.3415, 0.9756, 0.7609], ["Ta", 0.1971, 0.6842, 0.6826], ["O", 0.8603, 0.6824, 0.6527], ["O", 0.8542, 0.4415, 0.7566], ["Ta", 0.1827, 0.8797, 0.7361], ["O", 0.5409, 0.9989, 0.7985], ["La", 0.1445, 0.1551, 0.6948], ["Ta", 0.6795, 0.5743, 0.8769], ["O", 0.1284, 0.5075, 0.7015], ["O", 0.7414, 0.1264, 0.7572], ["O", 0.158, 0.8032, 0.6538], ["O", 0.5287, 0.4907, 0.6549], ["Ta", 0.2097, 0.7347, 0.8759], ["O", 0.0514, 0.1325, 0.9223], ["Ta", 0.4199, 0.0916, 0.8003], ["Ta", 0.483, 0.3303, 0.6772], ["O", 0.2686, 0.1204, 0.9049], ["O", 0.5302, 0.6028, 0.8707], ["O", 0.0521, 0.006, 0.8481], ["Ta", 0.1168, 0.4692, 0.9346], ["O", 0.8416, 0.3524, 0.8587], ["O", 0.4627, 0.3678, 0.9122], ["Ta", 0.2412, 0.2611, 0.9277], ["O", 0.9679, 0.8, 0.8028], ["O", 0.306, 0.8059, 0.7137], ["Ta", 0.4284, 0.2236, 0.8743], ["O", 0.0689, 0.3669, 0.7561], ["O", 0.8227, 0.3186, 0.7033], ["Ta", 0.8792, 0.2915, 0.7428], ["O", 0.0703, 0.2933, 0.8381], ["La", 0.9889, 0.7143, 0.9323], ["O", 0.7367, 0.9001, 0.7963], ["Ta", 0.7337, 0.0666, 0.8071], ["O", 0.7526, 0.4825, 0.9068], ["O", 0.1164, 0.5494, 0.8589], ["O", 0.6955, 0.6647, 0.9147], ["Ta", 0.0001, 0.8183, 0.6751], ["O", 0.5414, 0.2561, 0.7886], ["O", 0.1127, 0.3036, 0.6557], ["O", 0.5873, 0.3872, 0.8607], ["O", 0.5092, 0.148, 0.9044], ["O", 0.321, 0.681, 0.6556], ["La", 0.5128, 0.7159, 0.922], ["O", 0.5099, 0.5193, 0.96], ["O", 0.0434, 0.7152, 0.704], ["Ta", 0.0143, 0.8246, 0.8435], ["O", 0.5626, 0.7397, 0.7115], ["O", 0.2753, 0.3591, 0.7996], ["O", 0.0546, 0.9895, 0.6519], ["O", 0.8013, 0.6897, 0.7631], ["Ta", 0.6323, 0.4673, 0.9393], ["La", 0.5095, 0.8697, 0.7485], ["Ta", 0.3508, 0.0283, 0.9336], ["O", 0.3735, 0.7261, 0.8776], ["O", 0.6332, 0.3257, 0.961], ["O", 0.9663, 0.333, 0.9156], ["O", 0.8941, 0.877, 0.6969], ["O", 0.9958, 0.0797, 0.7933], ["O", 0.0205, 0.5117, 0.6542], ["O", 0.746, 0.9762, 0.9079], ["Ta", 0.9139, 0.6147, 0.7769], ["O", 0.5214, 0.0279, 0.6533], ["La", 0.3012, 0.4914, 0.855], ["O", 0.7959, 0.6084, 0.9627], ["La", 0.7429, 0.188, 0.8934], ["O", 0.7932, 0.9244, 0.7404], ["O", 0.3655, 0.3301, 0.7056], ["Ta", 0.8804, 0.8917, 0.7713], ["O", 0.2521, 0.426, 0.9087], ["O", 0.849, 0.1503, 0.9615], ["O", 0.2899, 0.8882, 0.9055], ["O", 0.0258, 0.7525, 0.8826], ["Ta", 0.974, 0.4089, 0.8312], ["Ta", 0.9932, 0.3501, 0.678], ["O", 0.0597, 0.9411, 0.7508], ["O", 0.2511, 0.1023, 0.8036], ["Ta", 0.8581, 0.0123, 0.9407], ["O", 0.3142, 0.1729, 0.9583], ["O", 0.0123, 0.5093, 0.9625], ["O", 0.9271, 0.5441, 0.8135], ["O", 0.1914, 0.8814, 0.9589], ["O", 0.68, 0.858, 0.9596], ["O", 0.9798, 0.2247, 0.7097], ["O", 0.3835, 0.6404, 0.7635], ["O", 0.1324, 0.6217, 0.9127], ["O", 0.7277, 0.0681, 0.8461], ["O", 0.8679, 0.2655, 0.8018], ["Ta", 0.1416, 0.1716, 0.8213], ["Ta", 0.7168, 0.8798, 0.6963], ["O", 0.6474, 0.3182, 0.654], ["O", 0.339, 0.198, 0.6543], ["O", 0.8257, 0.2098, 0.6538], ["O", 0.951, 0.9275, 0.9611], ["O", 0.4797, 0.0158, 0.9583], ["Ta", 0.2354, 0.4767, 0.777], ["O", 0.4354, 0.112, 0.8439], ["O", 0.0899, 0.7094, 0.7608], ["O", 0.19, 0.976, 0.7011]]}, "definitions": "The barrier for holes is the channel's valence edge less the insulator's, and that for electrons is the insulator's conduction edge less the channel's. By our own rule, the glass's valence edge passes over one filled level for every 20 anions, which in oxides usually puts it 0.2 to 0.7 eV under the highest, and with nitrogen can put it further. Its conduction edge passes over up to as many empty levels that are spread over fewer than ten atoms.", "run_times": ["r²SCAN and HSE06 on the channel's crystal (4 atoms): 11 s on 16 vCPUs (Intel Xeon).", "melt, quench and vibrations of the glass with PET-MAD, 6 runs (99 atoms): 1,501 to 2,446 s each on 4 vCPUs (AMD EPYC).", "r²SCAN relaxation of the glass in the DFT code, 6 runs (99 atoms): 170 to 598 s each on 16 vCPUs (AMD EPYC, Intel Xeon).", "levels of the glass in the DFT code, once with HSE06 and twice with dielectric-dependent PBE0, 6 runs (99 atoms): 294 to 474 s each on 16 vCPUs (AMD EPYC, Intel Xeon).", "melt and quench of the insulator on the channel with PET-MAD, 10 runs (276 atoms): 881 to 4,053 s each on 16 vCPUs (AMD EPYC, Intel Xeon).", "r²SCAN relaxation of the stack in the DFT code, 10 runs (366 atoms): 393 to 1,112 s each on 16 vCPUs (AMD EPYC, Intel Xeon)."]}